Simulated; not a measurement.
{"material": "amorphous SiO₂/largely crystalline HfO₂ with an oxide layer of Yb", "family": "dipole layers between amorphous silica and largely crystalline hafnia", "design": {"dopant": "Yb", "codopant": null, "share": 50}, "added_cations_1e14_per_cm2": {"Yb": 7.26}, "method": "Learned potentials made this structure. NEP89 quenched the two films, and PET-MAD relaxed them, and then, with every mass set to 25 u, melted the middle of the stack at 5000 K, held it at 3200 K for 4.5 ps, cooled it to 1400 K in 9 ps and then to 100 K, and relaxed it. r²SCAN in VASP at 420 eV (PAW, Γ point, dipole correction) then relaxed it for up to 12 steps, towards 0.12 eV/Å. Atoms tagged 0 stayed where the potentials put them, and those tagged 2 moved as one body. A threshold shift is the vacuum step of a blank, which is the same stack with a layer of HfO₂, less this stack's. The learned potential is poor for open 4f shells, so it melted Lu in place of Yb, and only the DFT relaxation tells the two apart. There Yb is trivalent, with its 4f electrons held in the core, so their levels are left out of the gap. Our DFT code has no PAW file of Eu, Gd or Yb with 4f in the core, so VASP calculated these cells. The undoped ones are our DFT code's.", "check_against_measurements": "This method missed its check: for six elements, differences between mean shifts were 0.32 V off, where 0.25 was allowed and predicting no change gives 0.44. That supports a large change's direction, and not its size. The other quantities are unchecked. No measured shift was compared for Yb.", "limits": "There is no silicon channel, gate metal or fixed charge, and the layer was put at the interface by hand. The potentials have no explicit long-range electrostatics. PET-MAD's energies favour large dipoles more than r²SCAN's do, so it probably exaggerates differences between layers. The slab's free faces can set its gap. The melt's height is fixed by an assumed volume for each oxide, which the added thickness mostly repeats.", "note": "This is one small glass. Its step scatters from glass to glass by 0.6 to 1.2 V, depending on the layer, so only the mean of many is a prediction. A state's shares are of its weight inside VASP's PAW spheres, and another division would give other shares.", "zero_of_the_shifts": "The blank only adds HfO₂ to HfO₂, which should shift nothing, yet its vacuum step lies 0.26 ± 0.05 V from that of the stack with no layer, for an unknown cause. So the zero of these shifts is unsure by about that much, and those from the blank were mostly more negative than the measured ones.", "threshold_shift_of_all_cells_V": {"mean": -0.272, "standard_error": 0.088, "cells": 127, "mean_from_the_stack_with_no_layer": -0.004}, "r2SCAN": {"vacuum_step_hafnia_less_silica_eV": -0.897, "slab_gap_eV": 4.453, "highest_filled_state_shares": {"O": 0.89, "Si": 0.0, "Hf": 0.03, "Yb": 0.08}, "lowest_empty_state_shares": {"O": 0.15, "Si": 0.0, "Hf": 0.85, "Yb": 0.0}, "threshold_shift_V": -0.687, "largest_force_left_eV_per_angstrom": 0.186, "dopants": {"Yb": {"effective_coordination_number": 5.38, "oxygen_bond_angstrom": 2.206, "share_of_its_oxygens_on_Si": 0.29, "share_of_its_oxygens_on_Hf": 0.71}}, "Si_O_Si_bridges": 42, "oxygens_on_one_Si": 11, "O_O_bonds": 0}, "structure_from_the_learned_potentials": {"cell_angstrom": [10.5, 10.5, 29.0], "elements": "O O Si O O O O Si O O O Si O O O Si O Si Si O O O O O O O Si O Si Si O O O Si O O Si O Si O Si O O O O Si O O Si O Si O O O O Si O O Si O O Si Si O O Si Si O Si Si O O O Hf O Hf O Hf Hf Hf Hf Hf O O O O O Hf O O O O O O O Hf O Hf O Hf O Hf O O Hf O Hf O Hf O O O Hf O O O O Hf O O O O O Hf O Hf Hf O O O Hf O Hf O O O O Hf O Hf O O O O Yb O O Yb O O Yb O O O O Yb Yb Yb O O Yb O O Yb", "tags": "01110110011110011111010011011001010100000110011000001100011110110000110111122212122222121112121122212221112212111122212212121121121111112222212111111111111111111111", "positions_angstrom": [[8.967, 6.445, 8.174], [5.872, 4.645, 14.164], [6.921, 5.65, 13.486], [4.691, 6.968, 9.656], [9.405, 0.626, 8.06], [8.856, 2.476, 14.578], [9.145, 5.118, 10.249], [9.169, 3.607, 6.305], [5.308, 5.463, 5.347], [3.814, 4.303, 20.214], [7.268, 1.273, 12.88], [7.583, 1.55, 14.475], [0.716, 7.604, 13.972], [7.286, 8.563, 7.938], [1.901, 3.538, 7.587], [1.726, 1.717, 10.995], [8.301, 0.265, 10.519], [2.058, 4.278, 9.001], [9.775, 10.492, 9.502], [3.122, 9.246, 9.714], [4.008, 9.13, 7.427], [3.653, 4.657, 9.133], [6.119, 5.39, 7.779], [0.86, 5.498, 8.848], [3.364, 1.223, 11.093], [0.064, 5.032, 16.14], [3.455, 10.267, 8.422], [7.448, 4.934, 12.146], [3.545, 7.832, 10.536], [6.698, 5.622, 6.227], [3.082, 10.198, 5.265], [0.609, 0.652, 10.176], [2.336, 0.606, 7.599], [7.55, 1.66, 11.361], [7.866, 4.524, 5.88], [6.138, 2.24, 15.094], [9.377, 0.523, 6.433], [7.292, 7.122, 5.872], [1.704, 3.716, 5.984], [3.676, 7.601, 5.131], [1.979, 0.696, 6.004], [1.154, 1.896, 12.455], [7.577, 7.948, 10.259], [3.804, 6.419, 7.311], [4.608, 0.813, 8.945], [4.682, 7.906, 13.463], [5.832, 10.051, 10.925], [8.884, 2.026, 5.981], [8.414, 7.812, 8.849], [9.402, 3.874, 7.89], [4.685, 5.792, 8.502], [0.396, 0.261, 5.856], [1.71, 3.157, 10.15], [5.348, 9.065, 14.411], [2.661, 4.949, 5.422], [9.754, 5.168, 8.795], [0.123, 4.007, 5.623], [10.128, 4.66, 12.57], [5.885, 3.829, 15.552], [7.885, 9.11, 12.53], [4.227, 8.323, 11.965], [7.172, 8.71, 6.304], [8.869, 4.373, 11.629], [6.09, 2.015, 10.722], [8.358, 9.813, 5.935], [4.127, 9.036, 5.81], [3.829, 6.07, 5.728], [2.122, 2.226, 5.428], [7.287, 9.309, 11.106], [4.897, 0.889, 10.524], [5.762, 9.239, 5.638], [9.677, 8.875, 9.227], [0.366, 4.352, 20.136], [8.709, 5.769, 16.382], [3.948, 1.668, 19.728], [3.89, 9.403, 22.334], [0.389, 5.522, 23.814], [2.137, 1.566, 23.437], [1.855, 0.705, 16.634], [7.386, 4.159, 22.344], [5.613, 5.838, 19.76], [2.139, 6.818, 23.442], [9.128, 5.569, 21.862], [7.39, 7.967, 23.869], [9.126, 0.318, 21.851], [0.388, 7.964, 23.864], [3.98, 9.643, 20.172], [0.388, 4.156, 22.339], [7.278, 9.639, 20.124], [0.352, 9.984, 20.12], [8.944, 9.651, 18.215], [5.641, 8.288, 22.053], [5.663, 7.106, 18.179], [2.137, 5.568, 21.858], [2.326, 4.397, 17.972], [1.948, 8.405, 15.232], [7.386, 2.714, 23.866], [7.388, 9.405, 22.334], [9.135, 3.042, 22.05], [9.263, 5.823, 19.75], [9.137, 8.288, 22.05], [0.387, 9.404, 22.335], [7.383, 0.272, 23.808], [3.695, 6.806, 19.762], [7.387, 8.241, 18.301], [1.95, 4.614, 14.011], [9.134, 1.568, 23.436], [5.636, 3.042, 22.052], [2.295, 0.434, 19.802], [5.64, 5.571, 21.86], [1.47, 1.698, 18.506], [5.658, 4.322, 18.51], [7.425, 3.159, 18.623], [7.292, 1.681, 20.072], [3.89, 0.269, 23.807], [2.14, 3.039, 22.047], [0.388, 2.712, 23.859], [8.955, 0.458, 19.703], [5.635, 0.319, 21.848], [3.889, 7.963, 23.864], [8.942, 4.578, 18.162], [2.138, 8.289, 22.05], [7.483, 6.909, 19.884], [5.64, 6.818, 23.447], [0.619, 9.542, 16.248], [4.066, 3.106, 18.25], [5.636, 1.565, 23.437], [0.951, 2.308, 15.929], [9.231, 7.035, 18.018], [0.38, 0.271, 23.807], [5.668, 0.5, 19.624], [7.209, 4.249, 16.419], [2.131, 5.511, 19.77], [0.634, 6.909, 19.661], [3.647, 1.596, 16.889], [9.168, 1.999, 18.408], [7.385, 5.522, 23.824], [9.137, 6.819, 23.446], [3.885, 2.711, 23.866], [3.888, 4.155, 22.341], [2.135, 0.316, 21.854], [2.383, 7.258, 16.838], [3.888, 5.521, 23.816], [3.109, 10.076, 15.418], [1.326, 6.123, 12.697], [7.485, 4.404, 20.254], [8.663, 2.795, 11.22], [5.196, 0.331, 16.019], [7.608, 7.638, 16.366], [8.166, 6.12, 14.392], [0.374, 3.096, 14.001], [4.429, 4.07, 16.228], [3.446, 7.164, 14.219], [5.915, 1.87, 17.967], [2.259, 9.715, 18.218], [7.459, 8.596, 14.489], [0.302, 8.582, 18.239], [0.257, 3.361, 17.74], [6.058, 7.003, 13.226], [7.417, 0.132, 15.25], [2.529, 5.228, 15.893], [2.327, 6.896, 10.995], [5.644, 9.718, 17.899], [3.917, 8.298, 18.318]]}, "structure_after_r2SCAN": {"cell_angstrom": [10.5, 10.5, 29.0], "elements": "O O Si O O O O Si O O O Si O O O Si O Si Si O O O O O O O Si O Si Si O O O Si O O Si O Si O Si O O O O Si O O Si O Si O O O O Si O O Si O O Si Si O O Si Si O Si Si O O O Hf O Hf O Hf Hf Hf Hf Hf O O O O O Hf O O O O O O O Hf O Hf O Hf O Hf O O Hf O Hf O Hf O O O Hf O O O O Hf O O O O O Hf O Hf Hf O O O Hf O Hf O O O O Hf O Hf O O O O Yb O O Yb O O Yb O O O O Yb Yb Yb O O Yb O O Yb", "tags": "01110110011110011111010011011001010100000110011000001100011110110000110111122212122222121112121122212221112212111122212212121121121111112222212111111111111111111111", "positions_angstrom": [[8.967, 6.445, 8.174], [5.749, 4.457, 14.104], [6.836, 5.437, 13.43], [4.711, 6.975, 9.637], [9.405, 0.626, 8.06], [8.771, 2.328, 14.606], [9.144, 5.098, 10.249], [9.169, 3.607, 6.305], [5.308, 5.463, 5.347], [3.72, 3.873, 20.133], [7.286, 1.17, 12.827], [7.518, 1.377, 14.441], [0.66, 7.374, 13.856], [7.286, 8.563, 7.938], [1.901, 3.538, 7.587], [1.716, 1.693, 10.998], [8.292, 0.195, 10.504], [2.058, 4.274, 9.007], [9.775, 10.474, 9.495], [3.128, 9.24, 9.711], [4.008, 9.13, 7.427], [3.654, 4.656, 9.128], [6.119, 5.39, 7.779], [0.86, 5.498, 8.848], [3.356, 1.197, 11.096], [-0.018, 4.652, 16.046], [3.455, 10.267, 8.422], [7.386, 4.743, 12.085], [3.55, 7.814, 10.513], [6.698, 5.622, 6.227], [3.082, 10.198, 5.265], [0.608, 0.637, 10.153], [2.336, 0.606, 7.599], [7.549, 1.592, 11.319], [7.866, 4.524, 5.88], [6.037, 2.019, 15.014], [9.377, 0.523, 6.433], [7.292, 7.122, 5.872], [1.704, 3.716, 5.984], [3.676, 7.601, 5.131], [1.979, 0.696, 6.004], [1.118, 1.819, 12.454], [7.576, 7.908, 10.249], [3.804, 6.419, 7.311], [4.608, 0.813, 8.945], [4.669, 7.762, 13.412], [5.828, 10.022, 10.912], [8.884, 2.026, 5.981], [8.414, 7.812, 8.849], [9.402, 3.874, 7.89], [4.685, 5.792, 8.502], [0.396, 0.261, 5.856], [1.715, 3.154, 10.166], [5.35, 8.87, 14.406], [2.661, 4.949, 5.422], [9.754, 5.168, 8.795], [0.123, 4.007, 5.623], [10.091, 4.512, 12.552], [5.763, 3.601, 15.475], [7.859, 9.013, 12.532], [4.252, 8.28, 11.937], [7.172, 8.71, 6.304], [8.847, 4.27, 11.582], [6.086, 1.984, 10.716], [8.358, 9.813, 5.935], [4.127, 9.036, 5.81], [3.829, 6.07, 5.728], [2.122, 2.226, 5.428], [7.267, 9.254, 11.11], [4.889, 0.866, 10.528], [5.762, 9.239, 5.638], [9.685, 8.859, 9.212], [0.282, 3.939, 20.047], [8.629, 5.409, 16.305], [3.873, 1.234, 19.617], [3.81, 8.971, 22.235], [0.308, 5.089, 23.715], [2.057, 1.134, 23.338], [1.781, 0.367, 16.564], [7.305, 3.727, 22.245], [5.544, 5.434, 19.676], [2.058, 6.386, 23.343], [9.048, 5.137, 21.763], [7.31, 7.534, 23.769], [9.046, -0.114, 21.752], [0.308, 7.532, 23.765], [3.902, 9.213, 20.087], [0.307, 3.723, 22.24], [7.2, 9.214, 20.038], [0.28, 9.542, 20.025], [8.872, 9.238, 18.143], [5.561, 7.856, 21.954], [5.604, 6.697, 18.1], [2.057, 5.136, 21.759], [2.227, 3.993, 17.931], [1.894, 8.114, 15.139], [7.305, 2.282, 23.767], [7.307, 8.972, 22.235], [9.054, 2.61, 21.951], [9.177, 5.396, 19.658], [9.057, 7.856, 21.951], [0.306, 8.972, 22.236], [7.302, -0.16, 23.709], [3.62, 6.372, 19.639], [7.309, 7.835, 18.241], [1.909, 4.424, 13.974], [9.053, 1.136, 23.337], [5.556, 2.61, 21.953], [2.222, 0.013, 19.712], [5.559, 5.138, 21.761], [1.369, 1.285, 18.448], [5.599, 3.896, 18.474], [7.353, 2.73, 18.568], [7.205, 1.25, 19.987], [3.809, -0.163, 23.708], [2.059, 2.607, 21.948], [0.308, 2.28, 23.76], [8.874, 0.03, 19.622], [5.555, -0.113, 21.749], [3.808, 7.531, 23.765], [8.845, 4.168, 18.07], [2.058, 7.857, 21.951], [7.41, 6.48, 19.802], [5.559, 6.386, 23.348], [0.549, 9.212, 16.179], [3.982, 2.726, 18.195], [5.556, 1.132, 23.338], [0.902, 1.987, 15.871], [9.143, 6.632, 17.946], [0.3, -0.161, 23.708], [5.584, 0.08, 19.542], [7.076, 4.022, 16.342], [2.055, 5.107, 19.703], [0.559, 6.479, 19.543], [3.552, 1.265, 16.833], [9.1, 1.595, 18.377], [7.304, 5.09, 23.725], [9.056, 6.387, 23.347], [3.804, 2.279, 23.767], [3.808, 3.723, 22.242], [2.055, -0.116, 21.755], [2.288, 6.927, 16.734], [3.808, 5.089, 23.717], [3.036, 9.765, 15.343], [1.354, 5.929, 12.611], [7.433, 3.975, 20.178], [8.678, 2.703, 11.121], [5.145, 0.07, 15.99], [7.553, 7.324, 16.298], [8.098, 5.833, 14.347], [0.292, 2.97, 14.034], [4.322, 3.774, 16.195], [3.402, 7.009, 14.092], [5.844, 1.461, 17.876], [2.206, 9.333, 18.118], [7.456, 8.391, 14.472], [0.24, 8.18, 18.136], [0.172, 2.957, 17.702], [6.029, 6.83, 13.177], [7.377, -0.057, 15.192], [2.395, 4.893, 15.9], [2.345, 6.848, 10.942], [5.558, 9.326, 17.825], [3.848, 7.896, 18.22]]}, "run_times": ["melt and quench of 2 cells with the learned potential PET-MAD, 64 runs (164 atoms): 2,050 to 5,884 s each on 4 vCPUs (AMD EPYC, Intel Xeon).", "r²SCAN relaxation in VASP, 128 runs (164 atoms): 921 to 14,231 s each on 16 vCPUs (AMD EPYC, Intel Xeon).", "HSE06 single point in VASP, 4 runs (164 atoms): 1,206 to 1,840 s each on 16 vCPUs (AMD EPYC)."]}